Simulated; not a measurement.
{"formula": "Fe2Rh6B", "space_group": "Fm-3m", "property": "magnetic moments under pressure", "method": {"name": "r²SCAN, from cells of slightly less and more volume with the shape and atoms relaxed, at 0 K", "program": "dft", "known_error": "In our tests of r²SCAN on three strongly magnetic metals, the net moment's fall with pressure was within 12% of the measured one in two of them, but three times too small in YFe₂, and in 29 crystals whose d ln m/d ln V was 1 or more, another meta-GGA found no magnetic order in half, and typically differed by a factor of two in the rest."}, "notes": ["The remaining notes are on the crystal's structure and ground state.", "r²SCAN puts the magnetic metals Cr, Fe and Co too low in energy beside many of their compounds, so one that has been made can seem unstable, most of all where that element is among its competing phases.", "r²SCAN can give a metal moments that are too large, or that the real one lacks, and can choose the wrong order."], "structure": {"cell": {"a": 7.784}, "sites": [["Fe", "8c", 0.25, 0.25, 0.25], ["Rh", "24e", 0.2586, 0, 0], ["B", "4a", 0, 0, 0]], "relaxed_in": "r²SCAN", "starting_structure": "a calculated one from the Alexandria database"}, "values": {"log_moment_slope_with_log_volume": 0.54, "hydrostatic_bulk_modulus_GPa": 238}, "ground_state": {"method": "r²SCAN", "program": "dft", "energy_above_hull_meV_per_atom": 30, "magnetic_order": "ferromagnetic"}, "notes_on_the_results": {"notes": ["With 2% less and more volume (steps of 0.02 in ln V), and the shape and atoms relaxed, in the same magnetic order, the pressure changes by +5.00 and −4.53 GPa, which is a bulk modulus of 238 GPa.", "The integral of the spin density's size, which is 1.12 μB per atom, changes by −1.03% when squeezed and by +1.11% when stretched, so d ln m/d ln V is 0.54. The net moment changes by −0.071 and +0.079 μB per formula unit."]}, "run_times": {"this_property": ["r²SCAN relaxation in a fixed cell, 3 runs (9 atoms, 9×9×9 k-mesh, spin-polarised, 3 steps): 13 to 16 s each on 16 vCPUs (Intel Xeon), summing to 43 s."]}}